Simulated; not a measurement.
{"formula": "TiV2Ru", "space_group": "Immm", "property": "vacancy", "of": {"defect": "Ru vacancy", "charge": 0}, "method": {"name": "r²SCAN supercell, relaxed in a fixed cell", "program": "dft", "known_error": "In 25 pure metals the vacancy's energy was 0.3 eV from the measured one on average and up to 1.1 eV off; no alloy or metallic compound was checked, and of magnetic compounds only two oxides, whose O vacancies were 0.3 and 0.9 eV too high."}, "notes": ["It is in a supercell of 64 atoms that repeats every 10.2 Å.", "In the compound the chemical potential of Ru is at most its element's, and wherever it is lower, the vacancy costs less by as much."], "values": {"formation_energy_with_its_atom_put_in_its_element_eV": 3.63, "the_same_with_no_atom_moved_eV": 4.06, "element_as": "hcp Ru (space group P6_3/mmc)", "change_of_net_moment_muB": 0.0}, "structure": {"cell": {"a": 3.01, "b": 4.148, "c": 8.911}, "sites": [["Ti", "2a", 0, 0, 0], ["V", "4j", 0.5, 0, 0.2582], ["Ru", "2c", 0.5, 0.5, 0]], "relaxed_in": "r²SCAN", "starting_structure": "a calculated one from the Alexandria database"}, "ground_state": {"method": "r²SCAN", "program": "dft", "energy_above_hull_meV_per_atom": 17, "magnetic_order": "none"}, "notes_on_the_results": {"notes": ["Relaxing moves the nearest atoms: 4 Ti by 0.13 Å inwards; 4 V by 0.05 Å inwards; 2 Ru by 0.01 Å outwards.", "A learned potential (PET-OMat) gave DFT its first guess, and found no other low minimum by pushing the atoms around this vacancy."]}, "run_times": {"this_property": ["The learned potential PET-OMat, relaxations of a supercell with a vacancy (63 atoms, 1 defect position): 19 s on 16 vCPUs (AMD EPYC).", "r²SCAN relaxation in a fixed cell, 2 runs (3×3×3 k-mesh, 4 steps): 26 s (63 atoms) and 80 s (64 atoms) on 16 vCPUs.", "r²SCAN single point, 5 runs: from 25 s (63 atoms, 3×3×3 k-mesh) to 2.5 min (63 atoms, 192 k-points) on 16 vCPUs, summing to 5.8 min.", "r²SCAN single point (4 atoms, 432 k-points): 9 s on 4 vCPUs (Intel Xeon).", "Together these used 2.1 vCPU-hours.", "Its runs, timed or not, include those on the perfect crystal, but not any shared ones behind its element's energy."]}}